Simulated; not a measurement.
{"formula": "U3Ni5Al19", "space_group": "Cmcm", "property": "magnetic ground state among collinear orders", "method": {"name": "r²SCAN", "program": "dft", "known_error": "On compounds of Ce, Yb and the actinides in our tests, it told rightly whether a magnet has a net moment or is an antiferromagnet in 29 of 41, and gave moments to 30 of 43 that have no magnetic order. Its competing phases and elements may have used any of our builds. Put on one zero, their energies agreed within 0.13 meV per atom in nine of ten, but about one magnetic run in fifty ended in another state."}, "notes": ["The moments are spins alone, and a site's is that within a sphere whose radius is about 0.4 of its atom's shortest bond.", "A label such as U1 counts that element's sites, in the structure's order.", "The values with spin–orbit coupling rest on a further run, with no atom moved and the spins started along c. All the others leave it out. A small change in an actinide's spin doesn't show that the coupling matters little.", "A partly filled 5f shell has several states in r²SCAN, and a calculation can end in one that is up to 0.1 eV per atom above the lowest, with another gap and another ranking of the magnetic orders. In our tests, r²SCAN's volumes for metals with moments on uranium ran from 4% too small to 7% too large.", "The moments on uranium are the spins alone, without the orbital moment, which opposes the spin and is usually as large or larger. The real moments on uranium, and their order, may be quite different, and in many such metals they vanish.", "The fillings of the 5f orbitals in these states weren't compared, so some of the difference between them may not be a coupling of the spins.", "Plain r²SCAN's moments in the antiferromagnetic metals that we tested were about right where the measured ones are large, but 1 to 2 μB too high where those are about 2 μB or less. Plain r²SCAN also gives moments, small or large, to many metals that have no magnetic order.", "DFT can miss strong correlation in the 5f bands of uranium, so the real states at the Fermi level may be quite different."], "caution": "Some of these results are doubtful; see the notes after them.", "values": {"magnetic_order": "antiferromagnetic", "kind_of_order_is_decided_in_this_method": true, "net_moment_μB_per_formula_unit": 0.0, "site_moments_μB": {"U1": [2.36, -2.36], "U2": [2.36, -2.36], "Ni1": [0.1, -0.1], "Ni2": [0.06, -0.06]}, "with_spin_orbit": {"sizes_of_spin_moments_μB": {"U": 2.18}}, "without_it_on_the_same_k_points": {"sizes_of_spin_moments_μB": {"U": 2.36}}, "list_of_orders": [{"order": "the ground state's order (spins opposed in none of the U1–U1 pairs at 4.05 Å, all of the U1–U2 pairs at 4.65 Å, none at 5.82 Å and none of the U2–U2 pairs at 8.03 Å)", "energy_meV_per_magnetic_atom": -21}, {"order": "spins opposed in none of the U1–U1 pairs at 4.05 Å, all of the U1–U2 pairs at 4.65 Å, none at 5.82 Å and all of the U2–U2 pairs at 8.03 Å", "energy_meV_per_magnetic_atom": -18.1}, {"order": "spins opposed in none of the U1–U1 pairs at 4.05 Å, all of the U1–U2 pairs at 4.65 Å, all at 5.82 Å and none of the U2–U2 pairs at 8.03 Å", "energy_meV_per_magnetic_atom": -17.1}, {"order": "parallel spins", "energy_meV_per_magnetic_atom": 0}, {"order": "spins opposed in all of the U1–U1 pairs at 4.05 Å, all of the U1–U2 pairs at 4.65 Å, half at 5.82 Å and half of the U2–U2 pairs at 8.03 Å", "energy_meV_per_magnetic_atom": 10.6}]}, "structure": {"cell": {"a": 4.06, "b": 15.94, "c": 26.925}, "sites": [["U", "4c", 0, 0.1137, 0.25], ["U", "8f", 0, 0.3307, 0.1356], ["Ni", "4c", 0, 0.4531, 0.25], ["Ni", "8f", 0, 0.1598, 0.5418], ["Ni", "8f", 0, 0.4474, 0.5829], ["Al", "4c", 0, 0.3054, 0.25], ["Al", "8f", 0, 0.0366, 0.6002], ["Al", "8f", 0, 0.0788, 0.7013], ["Al", "8f", 0, 0.0953, 0.0375], ["Al", "8f", 0, 0.1284, 0.1348], ["Al", "8f", 0, 0.2652, 0.0287], ["Al", "8f", 0, 0.2786, 0.6927], ["Al", "8f", 0, 0.2929, 0.5882], ["Al", "8f", 0, 0.4317, 0.0301], ["Al", "8f", 0, 0.4671, 0.673]], "relaxed_in": "r²SCAN", "starting_structure": "a calculated one from the Materials Project"}, "ground_state": {"method": "r²SCAN", "program": "dft", "energy_above_hull_meV_per_atom": 0}, "notes_on_the_results": {"notes": ["By their coarse meshes of k-points, the list's energies can be several meV off.", "Spins are parallel out to 4.06 Å, and opposed in all of the U1–U2 pairs at 4.63 Å and in none at 5.83 Å.", "This is the lowest state found from 17 collinear starts. The list's distances and energies, per U, are from rougher runs with fewer k-points, on the structure relaxed from parallel spins. With the two compared states relaxed and with the full k-points, this state lies 24 meV per U below parallel spins. The list leaves out further states, from −15.9 up."]}}